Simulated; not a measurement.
{"formula": "TiTa2O6", "space_group": "P-1", "property": "surface energy and work function", "of": {"face": "(0 1 0)", "termination": "Ta, with Ti2O6 at 0.94 Å beneath it as cut"}, "method": {"name": "r²SCAN on a slab", "program": "dft", "known_error": "In our r²SCAN tests on four faces of Fe and Ni, work functions were 0.25 to 1.0 eV too low, and Fe's mean surface energy matched measurement; other magnets' are untested."}, "notes": ["The slab was started in the crystal's magnetic order, and no other was tried at the face.", "The surface stress is rough: in our test on one face of a metal, it went from 0.8 to 1.9 N/m with the mesh and the thickness.", "The moments are sizes, for each element's outermost atoms, however deep those lie. Each is within a sphere whose radius is about 0.4 of its atom's shortest bond, so a change in that bond at the face changes the value by that alone.", "The cut breaks 9.8 Ta–O (1.99 to 2.17 Å) and 6.5 Ti–O (1.97 to 2.00 Å) bonds per nm², for the two new faces together.", "The slab's atoms weren't shaken in DFT, so any distortion that orders the orbitals at the face may have been missed. In our tests with a U on six faces whose ions have a choice of orbitals, shaking lowered two surface energies, by 12 and 23%.", "The slab is bare and stoichiometric. A learned potential (PET-OMat) chose its cut and starting positions, from which r²SCAN relaxed it. A reconstruction may have been missed, and no other thickness was tried.", "The values leave out spin–orbit coupling.", "The remaining notes are on the crystal's structure and ground state.", "Without a U, r²SCAN can turn an insulating oxide or halide with moments into a metal.", "r²SCAN can give a metal moments that are too large, or that the real one lacks, and can choose the wrong order."], "caution": "Some of these results are doubtful; see the notes after them.", "values": {"surface_energy_J_per_m2": 1.34, "work_function_eV": 3.37, "tensile_surface_stress_averaged_over_directions_N_per_m": 1.1, "outer_atoms_move_out_from_slab_middle_A": {"Ta": -0.41}, "moment_within_spheres_of_topmost_atoms_μB": {"Ti": 0.01}, "their_moment_within_spheres_in_the_crystal_μB": {"Ti": {"least": 0, "greatest": 0.41}}}, "structure": {"cell": {"a": 5.638, "b": 7.327, "c": 11.165, "alpha": 99.38, "beta": 103.59, "gamma": 109.03}, "sites": [["Ti", "2i", 0.234, 0.1437, 0.0838], ["Ti", "2i", 0.2631, 0.8454, 0.4266], ["Ta", "2i", 0.2336, 0.3258, 0.4125], ["Ta", "2i", 0.2516, 0.4967, 0.7582], ["Ta", "2i", 0.2731, 0.6867, 0.0914], ["Ta", "2i", 0.2827, 0.0175, 0.7607], ["O", "2i", 0.0779, 0.8456, 0.0259], ["O", "2i", 0.086, 0.531, 0.3677], ["O", "2i", 0.0968, 0.8334, 0.5659], ["O", "2i", 0.1032, 0.1656, 0.2353], ["O", "2i", 0.1072, 0.4984, 0.8972], ["O", "2i", 0.1111, 0.2011, 0.6983], ["O", "2i", 0.3792, 0.8305, 0.2767], ["O", "2i", 0.3897, 0.7906, 0.7895], ["O", "2i", 0.3958, 0.4679, 0.1374], ["O", "2i", 0.3977, 0.1394, 0.4657], ["O", "2i", 0.3999, 0.1672, 0.9506], ["O", "2i", 0.4071, 0.4978, 0.597]], "relaxed_in": "r²SCAN", "starting_structure": "a calculated one from the Materials Project", "slab": {"atoms": 144, "thickness_A": 13.4, "surface_cell": {"a": 5.64, "b": 21.71, "gamma": 91.0}}}, "ground_state": {"method": "r²SCAN", "program": "dft", "energy_above_hull_meV_per_atom": 26, "magnetic_order": "antiferromagnetic"}, "notes_on_the_results": {"notes": ["In r²SCAN+U (U = 1.4 eV on Ti) the crystal has a gap of 0.16 eV. Here it's relaxed and cut without the U, which our slabs keep only for closed shells, or for magnets with a clear gap. The slab's d or f electrons may still have settled in other orbitals than the crystal's, which isn't checked directly.", "The remaining notes are on the crystal's structure and ground state.", "The crystal's relaxation began in space group C2/m with 18 atoms in the primitive cell, and didn't keep that symmetry.", "Against the structure on which the magnetic orders were first compared, the lowest one's relaxation shifts atoms by up to 0.18 Å."]}, "run_times": {"this_property": ["The learned potential PET-OMat, first guess at the structure, which DFT may not use (72 atoms): 15 s on 4 vCPUs (Intel Xeon).", "The learned potential PET-OMat, screening and relaxations of candidate slabs, 6 runs: from 11 s (at most 96 atoms) to 6.3 min (at most 170 atoms, 1 face) on 16 vCPUs, summing to 20 min.", "r²SCAN relaxation in a fixed cell, 3 runs (spin-polarised, cell with vacuum): from 6.1 min (72 atoms, 21 k-points, 11 steps) to 41 min (144 atoms, 12 k-points, 20 steps) on 16 vCPUs (AMD EPYC), summing to 57 min.", "r²SCAN single point, 6 runs (spin-polarised): from 3.6 min (72 atoms, 40 k-points, cell with vacuum) to 22 min (144 atoms, 20 k-points, cell with vacuum) on 16 vCPUs (AMD EPYC), summing to 71 min.", "Together these used 39 vCPU-hours.", "These runs were for 3 cuts of its faces together."]}}